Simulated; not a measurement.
{"formula": "SrHg4F12", "space_group": "Im-3", "property": "plasma frequency and Fermi velocity", "method": {"name": "r²SCAN", "program": "The DFT code and BoltzTraP2 26.3.1", "known_error": "In our tests on 28 metals, its plasma frequencies missed the measured ones by 13% in the median and were mostly too high, most of all in the magnets Fe and FeSn, at 1.7 and 2.6 times the measured."}, "notes": ["BoltzTraP2 interpolated the bands from 119 irreducible k-points. The sums over the Fermi surface are at 300 K, without spin–orbit coupling. The plasma frequency is Drude's, unscreened. All electrons are taken to have one mean free path λ, which isn't calculated. Correlations that make electrons heavier are left out.", "These are the figures of the magnetic order that is given, and can change much with that order.", "The remaining notes are on the crystal's structure and ground state.", "Without a U, r²SCAN can turn an insulating oxide or halide with moments into a metal.", "r²SCAN can give a metal moments that are too large, or that the real one lacks, and can choose the wrong order."], "caution": "The crystal's structure or ground state is in some doubt; see the notes after the results.", "structure": {"cell": {"a": 8.604}, "sites": [["Sr", "2a", 0, 0, 0], ["Hg", "8c", 0.25, 0.25, 0.25], ["F", "24g", 0, 0.1923, 0.2504]], "relaxed_in": "r²SCAN", "starting_structure": "a calculated one from the Alexandria database"}, "values": {"plasma_frequency_eV": 2.49, "rms_fermi_velocity_1e5_m_per_s": 3.68, "resistivity_times_mean_free_path_1e-16_ohm_m2": 29.6, "spin_polarisation_of_current_percent": -15}, "ground_state": {"method": "r²SCAN", "program": "dft", "energy_above_hull_meV_per_atom": 55, "magnetic_order": "ferromagnetic", "kind_of_order_is_decided_in_this_method": false}, "notes_on_the_results": {"notes": ["The mean plasma frequency is 1.63 eV for the majority spin and 1.88 eV for the minority spin, which add in squares. In these sums the two spins have 0.16 and 0.16 states per eV and atom, with root-mean-square velocities of 3.40 and 3.95 × 10⁵ m/s. With one relaxation time, the current's spin polarisation is 15%, in favour of the minority spin.", "The remaining notes are on the crystal's structure and ground state.", "The magnetic order is undecided, since the lowest states are too close to rank with confidence.", "The ground state's Fermi level lies about 0.4 eV below a gap of about 1.9 eV, with 2 holes between them for every 17 atoms."]}, "run_times": {"this_property": ["r²SCAN single point with band energies, 5 runs (17 atoms, 256 k-points, spin-polarised): from 11 s (bands at 23 k-points) to 81 s (bands at 320 k-points) on 16 vCPUs, summing to 3.3 min.", "BoltzTraP2, band interpolation and Boltzmann transport, 3 runs (17 atoms): from 2 s (6 bands, 23 irreducible k-points) to 3 s (7 bands, 45 irreducible k-points) on 4 vCPUs (AMD EPYC), summing to 7 s.", "Together these used 53 vCPU-minutes."]}}